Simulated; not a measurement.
{"formula": "ScAuZn2", "space_group": "Fm-3m", "property": "optical response and colour of a metal", "method": {"name": "r²SCAN", "program": "dft", "known_error": "In our tests on 21 metals, its reflectance near 633 nm missed the measured one by 4 percentage points in the median, but by 19 to 28 in copper, TiN and AuAl₂, and in an earlier test by 38 in VN."}, "notes": ["The spectrum is that of independent particles, without local fields or spin–orbit coupling. The free electrons' damping isn't calculated, but taken as 0.1 eV. The transitions between bands are smeared by 0.1 eV, and their lifetimes, which would smooth peaks and dips, are left out.", "A reflectance is a flat surface's at normal incidence, and the colour is that of its mirror reflection in daylight. They and ε are means over polarisations. The film is free-standing and has that mean ε, and the sunlight is AM1.5G. The sphere is far smaller than the wavelength, and a value for a range is a mean over photon energy.", "r²SCAN puts the filled d bands of Au too high, so any transitions from them begin too low, in a true metal by some tenths of an eV.", "The lowest plasmon is taken as the first energy at which ε₁ rises through zero with an ε₂ under 2, or under 5 if that zero is sharp. The strongest peak of energy loss can lie far higher. Over 8 eV ε₁ often grazes zero, so the plasmon can be many eV wide, and another zero could have counted. Its energy hasn't been tested against measurement."], "structure": {"cell": {"a": 6.356}, "sites": [["Sc", "4a", 0, 0, 0], ["Au", "4b", 0.5, 0.5, 0.5], ["Zn", "8c", 0.25, 0.25, 0.25]], "relaxed_in": "r²SCAN", "starting_structure": "a calculated one from the Materials Project"}, "values": {"unscreened_plasma_energy_of_free_electrons_eV": 4.74, "lowest_plasmon_eV": 12.93, "interband_onset_eV": null, "reflectance_percent": {"450 nm": 37, "550 nm": 51, "633 nm": 54, "650 nm": 54}, "permittivity_at_633_nm": {"ε1": -0.26, "ε2": 21}, "interband_ε2": {"0.5 eV": 19, "0.75 eV": 14, "1 eV": 13, "1.25 eV": 12, "1.5 eV": 18, "2 eV": 20, "3 eV": 7.9, "5 eV": 14}, "plasmonic_quality_−ε1/ε2_at_633_nm": 0.01, "colour_CIELAB": {"L*": 77, "a*": 1, "b*": 16, "C*": 16}, "sunlight_absorbed_by_an_opaque_piece_percent": 48, "daylight_through_a_10_nm_film_percent": 31, "absorption_of_a_small_sphere_in_water_um2_per_um3": {"400 to 700 nm": 19, "700 to 1350 nm": 7.0}, "mean_interband_ε2_from_800_to_2500_nm": 14}, "ground_state": {"method": "r²SCAN", "program": "dft", "energy_above_hull_meV_per_atom": 42, "magnetic_order": "none"}, "notes_on_the_results": {"notes": ["The mean ε₁ first rises through zero at 1.16 eV, but with an ε₂ of 14 that is too damped to count as a plasmon. The lowest zero that is sharp, or has little loss, is the plasmon at 12.93 eV.", "Up to 8 eV, the mean ε₂ of the transitions between bands has local peaks of 23 at 1.8 eV, 19 at 4.0 eV and 14 at 5.0 eV. It is already over 1 at 0.3 eV, the lowest energy that is looked at, so no onset is given. A clear window, in which it stays under 1 just above the plasmon, is looked for only where the plasmon lies under 5 eV.", "Between 0.5 and 5 eV, a small sphere of it in water absorbs with its most prominent peak at 2.72 eV, where its cross-section for each volume is 25 μm² per μm³ and ε is 1.4 + 9.0i. By 5 eV that cross-section has risen further, to 39. The sphere's plasmon needs ε₁ near −3.5 and a small ε₂."]}, "run_times": {"this_property": ["r²SCAN single point with independent-particle optics (4 atoms, 1,024 k-points, 53 bands, k·p interpolation between the k-points): 37 s on 4 vCPUs (Intel Xeon)."]}}